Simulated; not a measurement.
{"series": "A molecule breaks one of its bonds on a bare surface (the etchant: Br₂)", "what_changes": "the surface and its site", "about": "These values are gathered from the members' own records, and the series may have further members that aren't given here. A pair of members is compared in the methods that have both. The methods disagree on it if two put it in opposite orders, each by more than any stated margin, and it's otherwise too close to tell if one is within that margin. Signs are counted likewise. A percentage is null where the mean size is within the margin. Agreement between methods doesn't show that they're right.", "quantities": [{"quantity": "the barrier from the lowest earlier minimum on the surface to the saddle, in eV"}, {"quantity": "the largest rise on the whole way from the reactants to the products, any desorption included, in eV"}, {"quantity": "the saddle's energy from the gas, in eV"}, {"quantity": "the reaction energy, in eV", "methods_and_checks": ["Plane-wave PAW DFT on slabs in VASP 6.6.1, with no zero-point terms. A learned potential proposed the structures, r²SCAN+rVV10 converged them, and any other method is a single point on those. This sort of step hasn't been checked against measurements. Where 17 saddles from the same search were set against experiments, mostly for small molecules on silicon and metals, r²SCAN+rVV10's energy from the gas was off by 0.38 eV on average (70% of their mean size), and too low in 16. These checks, and any counts of repeated searches, are from calculations in our DFT code, another code. The quickest 26 of 28 steps that were searched afresh in both codes had the same sort of outcome, though in one a search found only a part of the path. Their r²SCAN+rVV10 barriers and other energies differed by a mean 0.018 eV (under 2%), and by at most 0.05 eV but for two reaction energies (0.13 and 0.28 eV), whose searches probably found different products. The other 2 weren't compared. RPBE has no dispersion term, so can put a state that dispersion binds, as it does a large adsorbed molecule, far too high. The methods' agreement is therefore also counted without it. A member's note names its product. In a plain one just one of the gas's bonds has parted, no halogen has taken the site of one of the surface's anions, and no two of those have bonded. A product that has reacted further can lie far lower, and so doesn't compare with plain ones."], "members": [{"member": "a free monolayer of MoS₂, with one top S in 16 missing", "note": "At the path's end the molecule's bond is only stretched, by 30%. Its full parting wasn't followed, and may have a barrier, and a much lower product. Its path ends as Br (held as an anion, with a Bader charge of -0.5, near the surface but with no covalent bond to it) + Br (on 3 Mo).", "r²SCAN+rVV10": -2.07, "HSE06-D3(BJ)": -2.41, "rev-vdW-DF2": -2.12, "RPBE": -0.86}, {"member": "bare AlN(10-10)", "note": "Its own record lists a doubt. Its path ends as Br (on 1 Al and 1 N) + Br (on 1 Al). It's to the lowest product found, which is at another bond or site than the path. The path's own is -2.74 eV in r²SCAN+rVV10. The lowest product found is 2 Br (each on 1 Al), which leaves two unpaired electrons on the surface's anions.", "r²SCAN+rVV10": -3.48, "HSE06-D3(BJ)": -3.36, "rev-vdW-DF2": -2.83, "RPBE": -2.24}, {"member": "bare Cu₂O(111)", "note": "Its own record lists a doubt. Its path ends as 2 Br (each on 1 Cu), with the surface's Cu78–Cu90 formed, and Cu80–Cu81 and Cu80–Cu90 parted. The product's fragments have taken electrons from the slab's valence band, which all but closes its gap. Semilocal DFT tends to spread such holes out, and so probably puts this product too low.", "r²SCAN+rVV10": -3.97, "HSE06-D3(BJ)": -3.3, "rev-vdW-DF2": -3.44, "RPBE": -2.68}, {"member": "bare GaN(10-10)", "note": "Its own record lists a doubt. Its path ends as Br (on 1 Ga) + Br (on 1 N). It's to the lowest product found, which is at another bond or site than the path. The path's own is -2.14 eV in r²SCAN+rVV10. The lowest product found is Br (on 1 Ga and 1 N) + Br (on 1 Ga).", "r²SCAN+rVV10": -2.93, "HSE06-D3(BJ)": -3.0, "rev-vdW-DF2": -2.63, "RPBE": -1.82}, {"member": "bare GaSb(110)", "note": "Its path ends as 2 Br (each on 1 Ga). It's to the lowest product found, which is at another bond or site than the path. The path's own is -2.88 eV in r²SCAN+rVV10. The lowest product found is Br (on 1 Ga) + Br (on 1 Sb).", "r²SCAN+rVV10": -3.22, "HSE06-D3(BJ)": -3.38, "rev-vdW-DF2": -3.0, "RPBE": -2.34}, {"member": "bare Ge(100), with buckled dimers (p(2×2))", "note": "Its own record lists a doubt. Its path ends as 2 Br (each on 1 Ge). It's to the lowest product found, which is at another bond or site than the path. The path's own is -3.85 eV in r²SCAN+rVV10. The lowest product found is another form of 2 Br (each on 1 Ge).", "r²SCAN+rVV10": -4.06, "HSE06-D3(BJ)": -4.1, "rev-vdW-DF2": -3.61, "RPBE": -3.1}, {"member": "bare Ge(111), with adatoms and rest atoms (2×2)", "note": "Its own record lists a doubt. Its path ends as 2 Br (each on 1 Ge).", "r²SCAN+rVV10": -3.63, "HSE06-D3(BJ)": -3.74, "rev-vdW-DF2": -3.2, "RPBE": -2.8}, {"member": "bare InAs(110)", "note": "Its own record lists a doubt. Its path ends as Br (on 1 As) + Br (on 1 In). It's to the lowest product found, which is at another bond or site than the path. The path's own is -2.46 eV in r²SCAN+rVV10. The lowest product found is another form of Br (on 1 As) + Br (on 1 In).", "r²SCAN+rVV10": -2.88, "HSE06-D3(BJ)": -3.01, "rev-vdW-DF2": -2.66, "RPBE": -2.04}, {"member": "bare In₀.₅Ga₀.₅As(110)", "note": "Its own record lists a doubt. One of its states has no gap, and so no true spin state. Its path ends as Br (on 1 Ga) + Br (on 1 In). It's to the lowest product found, which is at another bond or site than the path. The path's own is -2.14 eV in r²SCAN+rVV10. The lowest product found with no halogen in an anion's site and no new bond between anions is Br (on 1 As) + Br (on 1 Ga). DFT also met a lower product, in which the surface's As34 and As51 have bonded, for a reaction energy of -3.25 eV in r²SCAN+rVV10.", "r²SCAN+rVV10": -2.99, "HSE06-D3(BJ)": -3.13, "rev-vdW-DF2": -2.75, "RPBE": -2.07}, {"member": "bare MgO(100)", "note": "Its path ends as Br (on 1 Mg) + Br (on 1 O).", "r²SCAN+rVV10": 0.15, "HSE06-D3(BJ)": -0.02, "rev-vdW-DF2": 0.33, "RPBE": 0.84}, {"member": "bare Si(100), with buckled dimers (p(2×2))", "note": "Its own record lists a doubt. Its path ends as 2 Br (each on 1 Si).", "r²SCAN+rVV10": -4.96, "HSE06-D3(BJ)": -4.98, "rev-vdW-DF2": -4.55, "RPBE": -4.01}, {"member": "bare Si₀.₅Ge₀.₅(100), with buckled dimers (p(2×2))", "note": "Its own record lists a doubt. Its path ends as Br (on 1 Ge) + Br (on 1 Si). It's to the lowest product found, which is at another bond or site than the path. The path's own is -4.42 eV in r²SCAN+rVV10. The lowest product found is 2 Br (each on 1 Si).", "r²SCAN+rVV10": -4.48, "HSE06-D3(BJ)": -4.49, "rev-vdW-DF2": -4.04, "RPBE": -3.5}, {"member": "bare amorphous InGaZnO₄", "note": "Its own record lists a doubt. Its path ends as Br (on 1 O) + Br (on 2 Zn). It's to the lowest product found, which is at another bond or site than the path. The lowest product also has Zn60–O61 parted, which its energy includes. The lowest product found is Br (on 1 O and 1 Zn) + Br (on 2 Zn).", "r²SCAN+rVV10": -1.63, "HSE06-D3(BJ)": -1.62, "rev-vdW-DF2": -1.28, "RPBE": -0.49}, {"member": "bare anatase TiO₂(101)", "note": "Its own record lists a doubt. Its path ends as Br (on 1 O) + Br (on 1 Ti). It's to the lowest product found, which is at another bond or site than the path. The path's own is +0.22 eV in r²SCAN+rVV10. The lowest product found is another form of Br (on 1 O) + Br (on 1 Ti).", "r²SCAN+rVV10": 0.07, "HSE06-D3(BJ)": 0.0, "rev-vdW-DF2": 0.2, "RPBE": 1.06}, {"member": "bare bixbyite In₂O₃(111)", "note": "Its own record lists a doubt. Its path ends as Br (on 1 O) + Br (on 2 In). It's to the lowest product found, which is at another bond or site than the path. The path's own is -1.57 eV in r²SCAN+rVV10. The lowest product found is another form of Br (on 1 O) + Br (on 2 In).", "r²SCAN+rVV10": -1.92, "HSE06-D3(BJ)": -1.95, "rev-vdW-DF2": -1.61, "RPBE": -0.74}, {"member": "bare bixbyite Y₂O₃(111)", "note": "Its path ends as Br (on 1 O) + Br (on 3 Y). It's to the lowest product found, which is at another bond or site than the path. The path's own is -2.11 eV in r²SCAN+rVV10. The lowest product found is another form of Br (on 1 O) + Br (on 3 Y).", "r²SCAN+rVV10": -2.57, "HSE06-D3(BJ)": -2.69, "rev-vdW-DF2": -2.27, "RPBE": -1.49}, {"member": "bare hexagonal La₂O₃(0001)", "note": "Its own record lists a doubt. It's to the lowest product found. The lowest product also has La57–O84 and La60–O87 formed, which its energy includes. The lowest product found is 2 Br.", "r²SCAN+rVV10": -1.21, "HSE06-D3(BJ)": -1.47, "rev-vdW-DF2": -0.93, "RPBE": -0.11}, {"member": "bare monoclinic ZrO₂(-111)", "note": "Its own record lists a doubt. Its path ends as Br (on 1 O) + Br (on 1 Zr). It's to the lowest product found, which is at another bond or site than the path. The path's own is -0.70 eV in r²SCAN+rVV10. The lowest product found is Br (on 1 O) + Br (on 2 Zr).", "r²SCAN+rVV10": -1.18, "HSE06-D3(BJ)": -1.29, "rev-vdW-DF2": -0.93, "RPBE": 0.15}, {"member": "bare rutile GeO₂(110)", "note": "Its own record lists a doubt. Its path ends as Br (on 1 Ge) + Br (on 1 O). It's to the lowest product found, which is at another bond or site than the path. The path's own is -0.44 eV in r²SCAN+rVV10. The lowest product found is another form of Br (on 1 Ge) + Br (on 1 O).", "r²SCAN+rVV10": -0.49, "HSE06-D3(BJ)": -0.51, "rev-vdW-DF2": -0.31, "RPBE": 0.7}, {"member": "bare rutile SnO₂(110)", "note": "Its own record lists a doubt. Its path ends as Br (on 1 O) + Br (on 1 Sn).", "r²SCAN+rVV10": -1.25, "rev-vdW-DF2": -0.97, "RPBE": -0.05}, {"member": "bare α-Al₂O₃(0001)", "note": "Its path ends as Br (on 1 Al) + Br (on 1 O), with the surface's O91–Al140 formed.", "r²SCAN+rVV10": -0.62, "HSE06-D3(BJ)": -0.7, "rev-vdW-DF2": -0.48, "RPBE": 0.25}, {"member": "bare α-Al₂O₃(1-102)", "note": "Its own record lists a doubt. Its path ends as Br (on 1 Al and 1 O) + Br (on 1 Al). It's to the lowest product found, which is at another bond or site than the path. The path's own is -0.13 eV in r²SCAN+rVV10. The lowest product found is another form of Br (on 1 Al and 1 O) + Br (on 1 Al).", "r²SCAN+rVV10": -0.54, "HSE06-D3(BJ)": -0.6, "rev-vdW-DF2": -0.45, "RPBE": 0.4}, {"member": "bare β-Si₃N₄(0001)", "note": "Its own record lists a doubt. Its path ends as Br (on 1 N and 1 Si) + Br (on 1 Si). It's to the lowest product found, which is at another bond or site than the path. The path's own is -1.84 eV in r²SCAN+rVV10. The lowest product found is another form of Br (on 1 N and 1 Si) + Br (on 1 Si).", "r²SCAN+rVV10": -3.25, "HSE06-D3(BJ)": -3.42, "rev-vdW-DF2": -3.02, "RPBE": -2.06}, {"member": "bare β-Si₃N₄(10-10)", "note": "Its own record lists a doubt. Its path ends as Br (on 1 N) + Br (on 1 Si), with the surface's N45–Si81 parted. It's to the lowest product found, which is at another bond or site than the path. The path's own is -3.47 eV in r²SCAN+rVV10. The lowest product also has N47–Si83 parted, which its energy includes. The lowest product found is 2 Br (each on 1 Si), with the surface's N44–Si80 and N45–Si81 and N47–Si83 parted, which leaves two unpaired electrons on the surface.", "r²SCAN+rVV10": -5.92, "HSE06-D3(BJ)": -5.44, "rev-vdW-DF2": -5.48, "RPBE": -5.15}]}, {"quantity": "the adsorption energy, in eV", "methods_and_checks": ["Plane-wave PAW DFT on slabs in VASP 6.6.1, with no zero-point terms. A learned potential proposed the structures, r²SCAN+rVV10 converged them, and any other method is a single point on those. This sort of step hasn't been checked against measurements. Where 17 saddles from the same search were set against experiments, mostly for small molecules on silicon and metals, r²SCAN+rVV10's energy from the gas was off by 0.38 eV on average (70% of their mean size), and too low in 16. These checks, and any counts of repeated searches, are from calculations in our DFT code, another code. The quickest 26 of 28 steps that were searched afresh in both codes had the same sort of outcome, though in one a search found only a part of the path. Their r²SCAN+rVV10 barriers and other energies differed by a mean 0.018 eV (under 2%), and by at most 0.05 eV but for two reaction energies (0.13 and 0.28 eV), whose searches probably found different products. The other 2 weren't compared. RPBE has no dispersion term, so can put a state that dispersion binds, as it does a large adsorbed molecule, far too high. The methods' agreement is therefore also counted without it."], "members": [{"member": "bare AlN(10-10)", "note": "Its own record lists a doubt.", "r²SCAN+rVV10": -1.59, "HSE06-D3(BJ)": -1.59, "rev-vdW-DF2": -1.58, "RPBE": -0.94}, {"member": "bare GaN(10-10)", "note": "Its own record lists a doubt.", "r²SCAN+rVV10": -1.35, "HSE06-D3(BJ)": -1.33, "rev-vdW-DF2": -1.3, "RPBE": -0.67}, {"member": "bare InAs(110)", "note": "Its own record lists a doubt.", "r²SCAN+rVV10": -0.87, "HSE06-D3(BJ)": -0.84, "rev-vdW-DF2": -0.95, "RPBE": -0.36}, {"member": "bare In₀.₅Ga₀.₅As(110)", "note": "Its own record lists a doubt. One of its states has no gap, and so no true spin state. The gas is whole there, but already has a chemical bond to the surface.", "r²SCAN+rVV10": -0.92, "HSE06-D3(BJ)": -0.88, "rev-vdW-DF2": -0.97}, {"member": "bare MgO(100)", "r²SCAN+rVV10": -0.89, "HSE06-D3(BJ)": -0.91, "rev-vdW-DF2": -0.84, "RPBE": -0.4}, {"member": "bare amorphous InGaZnO₄", "note": "Its own record lists a doubt.", "r²SCAN+rVV10": -1.23}, {"member": "bare anatase TiO₂(101)", "note": "Its own record lists a doubt.", "r²SCAN+rVV10": -0.52, "HSE06-D3(BJ)": -0.61, "rev-vdW-DF2": -0.45, "RPBE": 0.14}, {"member": "bare bixbyite In₂O₃(111)", "note": "Its own record lists a doubt.", "r²SCAN+rVV10": -0.88, "HSE06-D3(BJ)": -0.8, "rev-vdW-DF2": -0.8, "RPBE": -0.02}, {"member": "bare hexagonal La₂O₃(0001)", "note": "Its lowest adsorbed state is an adduct, at -1.24 eV in r²SCAN+rVV10."}, {"member": "bare monoclinic ZrO₂(-111)", "note": "Its own record lists a doubt.", "r²SCAN+rVV10": -0.86, "HSE06-D3(BJ)": -0.9, "rev-vdW-DF2": -0.82, "RPBE": -0.02}, {"member": "bare rutile GeO₂(110)", "note": "Its own record lists a doubt.", "r²SCAN+rVV10": -0.76, "HSE06-D3(BJ)": -0.74, "rev-vdW-DF2": -0.7, "RPBE": 0.08}, {"member": "bare rutile SnO₂(110)", "note": "Its own record lists a doubt. ", "r²SCAN+rVV10": -1.1, "HSE06-D3(BJ)": -1.04, "rev-vdW-DF2": -1.02, "RPBE": -0.19}, {"member": "bare α-Al₂O₃(0001)", "HSE06-D3(BJ)": -0.74, "rev-vdW-DF2": -0.77, "RPBE": -0.28}, {"member": "bare α-Al₂O₃(1-102)", "note": "Its own record lists a doubt.", "r²SCAN+rVV10": -0.95, "HSE06-D3(BJ)": -0.96, "rev-vdW-DF2": -0.95, "RPBE": -0.31}, {"member": "bare β-Si₃N₄(0001)", "note": "Its own record lists a doubt.", "r²SCAN+rVV10": -1.47, "HSE06-D3(BJ)": -1.47, "rev-vdW-DF2": -1.47, "RPBE": -0.74}]}]}